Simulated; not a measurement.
{"formula": "FrMgCoF6", "space_group": "Imma", "property": "refractive index and optical absorption", "method": {"name": "r²SCAN+U by independent particles, moved to HSE06's gap, without excitons, local fields, phonons or spin–orbit coupling", "program": "dft", "known_error": "We have no test on magnets, and in our tests on 54 other crystals with direct gaps over 1.2 eV, it missed the refractive index measured below the gap by 3% on average."}, "notes": ["In a magnet one shift for all transitions is crude, and those within an ion's own shell, which colour many such crystals, are missing.", "The onsets share the error of HSE06's gap. In our tests on 44 magnetic insulators of 3d metals, HSE06 missed the measured gap, mostly an edge of absorption, by 0.7 eV on average, and was usually too wide.", "Coordinates of k are in the reciprocal axes of the conventional cell.", "The remaining notes are on the crystal's structure and ground state.", "Nearly all the compounds of Fr from which the hull is built are copies of like elements' compounds, so a missing competing phase is likelier than usual.", "In our tests on five chlorides and bromides, the gap in r²SCAN with a U was up to 1.5 eV too narrow. We have tested no fluoride, whose gap may be several eV too narrow.", "r²SCAN+U can choose the wrong magnetic order, or give one to a crystal that really has none."], "values": {"refractive_index_at_long_wavelengths": 1.55, "electronic_permittivity": 2.39, "refractive_index_at_589_nm": 1.56, "refractive_index_at_589_nm_by_polarisation": {"along a": 1.55, "along b": 1.57, "along c": 1.57}, "birefringence_at_long_wavelengths": 0.017, "birefringence_at_589_nm": 0.02, "abbe_number": 38, "onset_of_direct_absorption_at_1_per_μm_eV": 4.18, "onset_above_band_gap_eV": 0.03, "onset_of_direct_absorption_at_10_per_μm_eV": 4.49, "direct_absorption_at_589_nm_per_μm": 0, "efficiency_of_an_ideal_solar_cell_0.5_μm_thick_by_direct_absorption_percent": 0.0}, "structure": {"cell": {"a": 7.357, "b": 7.284, "c": 10.258}, "sites": [["Fr", "4e", 0, 0.25, 0.6311], ["Mg", "4a", 0, 0, 0], ["Co", "4c", 0.25, 0.25, 0.25], ["F", "4e", 0, 0.25, 0.3162], ["F", "4e", 0, 0.25, 0.9347], ["F", "16j", 0.1949, 0.0617, 0.1293]], "relaxed_in": "r²SCAN+U (U = 2.3 eV on Co)", "starting_structure": "a guess, made by putting other elements into another crystal's structure, with its cell estimated from like compounds, by learned potentials and a fit to DFT's volumes"}, "ground_state": {"method": "r²SCAN+U", "program": "dft", "energy_above_hull_meV_per_atom": 0, "magnetic_order": "antiferromagnetic"}, "notes_on_the_results": {"notes": ["Every transition is moved up by 1.62 eV, which makes the least direct gap 4.18 eV, as in HSE06. The band gap in HSE06 is 4.16 eV, and without phonons nothing is absorbed between the two.", "The transition across r²SCAN+U's least direct gap, at a point near k = (0.48, 0.44, 0.53), is forbidden or nearly so: its Kane energy 2|p|²/m is under 0.01 eV. No transition at that point up to 3.0 eV higher has a mean Kane energy of 1 eV.", "The polarisations' onsets lie close together: their spread, from where one reaches 1 per μm to where all do, is 0.06 eV.", "Up to 11 eV, the mean ε₂, smoothed by 0.1 eV, has 5 peaks, of which the lowest in energy and the most prominent are 0.81 at 4.6 eV, 1.1 at 5.5 eV, 1.2 at 6.7 eV and 1.0 at 8.1 eV."]}, "run_times": {"this_property": ["HSE06 single point with band energies (18 atoms, 3×3×3 k-mesh, bands at 6 k-points, spin-polarised): 57 s on 32 vCPUs (Intel Xeon).", "r²SCAN+U single point with independent-particle optics, 2 runs (18 atoms, 5×5×5 k-mesh, spin-polarised): 53 s (1 k-point for the optics, 40 empty bands) and 13 min (68 empty bands, k·p interpolation between the k-points) on 16 vCPUs (Intel Xeon).", "Together these used 4.3 vCPU-hours."]}}